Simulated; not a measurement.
{"formula": "Ti(CO3)2", "space_group": "P2_1/c", "property": "refractive index and optical absorption", "method": {"name": "r²SCAN by independent particles, moved to HSE06's gap, without excitons, local fields, phonons or spin–orbit coupling", "program": "dft", "known_error": "In our tests on 54 crystals with direct gaps over 1.2 eV, it missed the refractive index measured below the gap by 3% on average, while Abbe numbers were about a quarter too high, and absorption near the edge was often only half the measured."}, "notes": ["The onsets share the error of HSE06's gap. In our tests on 25 oxides of early transition metals to which it gave 2 to 4 eV, HSE06 missed the measured gap, mostly an edge of absorption, by 0.4 eV on average, and was usually too wide.", "The remaining notes are on the crystal's structure and ground state.", "The gap in r²SCAN is typically 20 to 30% too narrow, by our tests."], "values": {"refractive_index_at_long_wavelengths": 1.91, "electronic_permittivity": 3.64, "refractive_index_at_589_nm": 1.98, "refractive_index_at_589_nm_by_polarisation": {"perpendicular to the ab plane": 1.8, "along b": 2.05, "along a": 2.07}, "birefringence_at_long_wavelengths": 0.252, "birefringence_at_589_nm": 0.271, "abbe_number": 17, "onset_of_direct_absorption_at_1_per_μm_eV": 3.98, "onset_above_band_gap_eV": 0.44, "onset_of_direct_absorption_at_10_per_μm_eV": 4.34, "direct_absorption_at_589_nm_per_μm": 0, "efficiency_of_an_ideal_solar_cell_0.5_μm_thick_by_direct_absorption_percent": 0.3}, "structure": {"cell": {"a": 4.716, "b": 8.043, "c": 6.383, "beta": 120.23}, "sites": [["Ti", "2a", 0, 0, 0], ["C", "4e", 0.3687, 0.1926, 0.7989], ["O", "4e", 0.2077, 0.0734, 0.8235], ["O", "4e", 0.2385, 0.1622, 0.2451], ["O", "4e", 0.3503, 0.6704, 0.6759]], "relaxed_in": "r²SCAN", "starting_structure": "a calculated one from the Open Quantum Materials Database"}, "ground_state": {"method": "r²SCAN", "program": "dft", "energy_above_hull_meV_per_atom": 47, "magnetic_order": "none"}, "notes_on_the_results": {"notes": ["Every transition is moved up by 1.22 eV, which makes the least direct gap 3.60 eV, as in HSE06. The band gap in HSE06 is 3.53 eV, and without phonons nothing is absorbed between the two.", "The transition across r²SCAN's least direct gap, at Γ, is weak: its Kane energy 2|p|²/m is 0.12 eV, as a mean over polarisations. The first transition at that point whose mean Kane energy is 1 eV or more lies 1.17 eV higher.", "Direct absorption that is under 1 per μm, but can still matter in a thick piece, begins at the least direct gap of 3.60 eV.", "Some polarisation reaches 1 per μm at 3.67 eV, and at 4.05 eV all of them do, a spread of 0.38 eV. The first polarisation lies along b and the last at 7° from a, 90° apart.", "Up to 11 eV, the mean ε₂, smoothed, has 6 peaks, of which the lowest in energy and the most prominent are 5.1 at 5.0 eV, 4.5 at 5.6 eV, 3.6 at 7.9 eV and 2.2 at 9.5 eV."]}, "run_times": {"this_property": ["HSE06 single point with band energies (18 atoms, 40 k-points, bands at 3 k-points): 20 s on 16 vCPUs (AMD EPYC).", "r²SCAN single point with independent-particle optics, 2 runs (18 atoms, 90 k-points): 16 s (1 k-point for the optics, 35 empty bands) and 4.1 min (59 empty bands) on 4 vCPUs (AMD EPYC).", "Together these used 23 vCPU-minutes."]}}